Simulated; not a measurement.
{"property": "formation energy and charge levels of a defect in a 2D semiconductor or insulator", "host": "monolayer ZrS₂ (1T)", "formula": "ZrS2", "defect": "Cu on a site of Zr", "symbol": "Cu_Zr", "series": ["Atoms on a site of Zr, in monolayer ZrS₂, with what is put in changing", "Monolayers with Cu on the site of a cation, with the host changing"], "method": "Plane-wave PAW DFT in our DFT code, on a free-standing monolayer that repeats only in its plane, with no symmetry and no vibrations. r²SCAN+rVV10 made 94 rough relaxations in a cell of 36 sites at one k-point, from different sites, remade bonds, random moves and net spins, and from the lowest neutral shapes among 120 relaxations in the learned potential PET-MAD and in another. r²SCAN+rVV10 relaxed the lowest few at each charge in the main cell of 108 sites at Γ, and HSE06, which has no dispersion here, relaxed the lowest few of those, and each charge's shape at the next. r²SCAN+rVV10 also tried HSE06's lowest. rev-vdW-DF2 relaxed only r²SCAN+rVV10's lowest, or failing that HSE06's. Each of these three functionals has its own lattice, which is held. Forces were brought under 0.025 eV/Å. The charges from −2 to +2 were tried. The screened hybrid is a single point on HSE06's structure. It is r²SCAN with a share of exact exchange that follows the sheet's calculated screening, from 9% at short range to 100% at long range. Spin–orbit coupling is only in the values that name it, which are single points with any moment along the normal. Each listed charge's lowest state in the main cell was tested by our DFT code's search for lower electronic states. A charged cell is corrected to a lone defect by our own form of the dielectric-slab correction (after Komsa and others, Phys. Rev. X 4, 031044), with r²SCAN+rVV10's static polarisabilities and the far atoms' potentials.", "lab_check_and_known_error": "This kind missed its lab check for levels, sites and ionisation energies, and passed it for the type of doping. The levels were measured by tunnelling in Mo and W dichalcogenides on substrates, while these sheets are free, and are themselves uncertain by 0.1 to 0.35 eV. With spin–orbit shifts added, HSE06's one-electron levels missed 21 measured depths by 0.30 eV on average (14% of the gap, against a mark of 10%), mostly by being shallower, and ordered 87% of clearly different pairs rightly. Its charge transition levels missed 12 by 0.29 eV (15%), the screened hybrid's by 0.27 (14%), and both ordered only 55% rightly. HSE06 had the measured type of doping in 24 of 26 cases, and the site, shape or spin in 10 of 14, some of them measured on thicker crystals, and two hosts' ionisation energies missed by 3% on average. Before doubtful measurements were set aside those were 25 of 29, 10 of 15 and, for three hosts, 6%. No formation energy was checked against a measurement. In r²SCAN+rVV10, and mostly in Mo and W dichalcogenides, a cell about twice as large moved formation energies and levels by 0.02 eV on average (under 1% of the mean energy or gap), though a shallow carrier's can move by 0.2. In that functional VASP repeated 49 formation energies to 0.02 eV on average (0.7% of their mean size), and 99 levels to under 0.01 eV (0.3% of the gap). In 59 cases from across this kind, a search with three times the starts found an HSE06 state that was over 0.1 eV lower (4% of a typical gap) at 10 of 195 charges, by up to 0.85 eV, though at none in a Mo or W dichalcogenide.", "definitions": "A defect counts as named while its guests stay near their sites and no other atom leaves its own by most of a bond. Other defects of the same atoms, such as swaps, weren't searched in full. Charge transition levels are thermodynamic, between the lowest shapes and spins found at each charge, and include the weakly screened energy of charging a sheet in vacuum. Of the band gaps, only the screened hybrid's and G₀W₀'s have that energy too, so a level just beyond another method's edge (a negative depth) can be inside a free sheet's gap. The screened hybrid's depths can be a few tenths of an eV too large, as its gap is mostly wider than G₀W₀'s and lacks spin–orbit coupling. A substrate or a dielectric would narrow the gap, and make donors and acceptors shallower. A carrier spreads over the cell if its mean weight on the outer half of the atoms is over 60% of that on all. A charge that is only such a carrier isn't counted, and a method that doesn't hold a charge has no value for its levels. A defect that is positive at mid-gap acts as a donor, and one that is negative as an acceptor, while a neutral one may still be a deep trap. There two charges are given where a level lies within 0.1 eV, and a neutral defect's spread carrier counts as given up. The screening length is 2π times the in-plane polarisability. One-electron levels are Kohn–Sham eigenvalues above that method's valence band, aligned by the far atoms with no charge correction. They're among the ten bands on either side of the last filled one, less those that spread over the cell. Without spin or spin–orbit coupling each holds two electrons. HSE06's solid reservoirs have r²SCAN+rVV10's cells, which are scaled to its own minimum unless they hold layers, chains or molecules. In a limit that is rich in one of the host's elements, the monolayer sets the other's, and no further compound is considered. A method in which the monolayer is unstable against its elements has no such limits. Heights count from the bent sheet, and nearest atoms are in Å from the defect's middle, with z along the normal. Moments are Hirshfeld's. A small v is a vacancy.", "notes": ["Cu_Zr(0) is counted, in r²SCAN+rVV10 and the runs that start from it, with another shape. There: One Cu lies 0.43 Å along the normal and 0.67 Å sideways from a site of Zr, with 5 S at 2.27, 2.29, 2.35, 2.37 and 2.53 Å and 3 Zr at 3.05, 3.15 and 3.64 Å. From it, that site's other neighbours are 1 S at 3.66 Å. Of the host's atoms, these have drawn together: S–S from 3.58 to 2.13 Å. The sheet bends by 0.4 Å across the cell.", "Cu_Zr(-1) is counted, in r²SCAN+rVV10 and the runs that start from it, with another shape. There: One Cu lies on a site of Zr, with 4 S at 2.29 Å and 6 Zr at 3.56 (×2), 3.65 (×3) and 3.66 Å. From it, that site's other neighbours are 2 S at 2.97 Å. The sheet bends by 0.4 Å across the cell.", "Cu_Zr(-2) has its Cu 0.21 Å from the site in r²SCAN+rVV10, from which rev-vdW-DF2 starts, against HSE06's 0.01.", "The charge -3 wasn't tried, and may be stable too.", "In HSE06 the charge +2 is stable over less than 0.15 eV, which is within the method's error."], "host_values": {"lattice_constants_Å": {"HSE06": [3.678], "r²SCAN+rVV10": [3.678], "rev-vdW-DF2": [3.664]}, "bonds_in_HSE06_Å": {"Zr–S": [2.56]}, "band_gap_eV": {"HSE06": 2.05, "screened hybrid": 2.86, "r²SCAN+rVV10": 1.54, "rev-vdW-DF2": 1.14, "r²SCAN+rVV10 with spin–orbit coupling": 1.49, "G₀W₀ from r²SCAN, on HSE06's structure": 2.77}, "valence_band_from_the_vacuum_eV": {"HSE06": -7.11, "screened hybrid": -7.51, "r²SCAN+rVV10": -6.8, "rev-vdW-DF2": -6.59, "r²SCAN+rVV10 with spin–orbit coupling": -6.76}, "static_screening_length_in_r²SCAN+rVV10_Å": 122.3, "carriers_trapped_by_the_perfect_sheet": {"about": "In the same cells and methods, the sheet with no defect was searched for a pair of holes or of electrons that traps itself, from joined atoms and broken bonds, and in HSE06 for a single carrier, from a few distortions. A positive depth means that they are lower trapped than in the band, and a negative one that the state is metastable. No barrier to trapping was calculated, and none of this was checked against a measurement.", "states": [{"carriers": "two holes", "structure_in_HSE06": "Of the host's atoms, these have drawn together: S–S from 3.68 to 2.08 Å. Of the host's atoms, these have drawn apart: S–Zr from 2.56 to 3.67 Å (×2). The sheet bends by 0.3 Å across the cell.", "transition": "(+2/0)", "above_the_valence_band_eV": {"HSE06": -0.04, "screened hybrid": 0.24, "r²SCAN+rVV10": -0.44}}]}, "formation_energy_eV_per_formula_unit": {"HSE06": -5.29, "r²SCAN+rVV10": -5.19, "rev-vdW-DF2": -4.7}}, "formation_energy_when_neutral_eV": {"caution": "Some of these results are doubtful; see the notes after them.", "from fcc Cu and hcp Zr": {"HSE06": 6.71, "r²SCAN+rVV10": 6.87, "rev-vdW-DF2": 6.34}, "on the two limits": "They are lower bounds, since a guest's own compounds with the host's elements may form first, which can raise them by several eV.", "Zr-rich, with Cu from fcc Cu": {"HSE06": 6.71, "r²SCAN+rVV10": 6.87, "rev-vdW-DF2": 6.34}, "S-rich, with Cu from fcc Cu": {"HSE06": 1.42, "r²SCAN+rVV10": 1.68, "rev-vdW-DF2": 1.64}, "notes_on_the_results": {"caution": ["At the charge 0, r²SCAN+rVV10 has another shape or spin than HSE06, and rev-vdW-DF2 starts from that."]}}, "charge_with_the_Fermi_level_at_mid_gap": {"HSE06": "+1 or 0 or -1", "screened hybrid": "0 or -1", "r²SCAN+rVV10": "-1", "rev-vdW-DF2": "-1"}, "charges_stable_within_the_gap": {"HSE06": [2, 1, 0, -1, -2], "screened hybrid": [2, 1, 0, -1, -2]}, "charge_transition_levels": [{"transition": "(+2/+1)", "from_the_vacuum_eV": {"HSE06": -7.02, "screened hybrid": -7.05, "r²SCAN+rVV10": -7.02, "rev-vdW-DF2": -7.06, "r²SCAN+rVV10 with spin–orbit coupling": -7.01}, "above_the_valence_band_eV": {"HSE06": 0.09, "screened hybrid": 0.46, "r²SCAN+rVV10": -0.22, "rev-vdW-DF2": -0.47, "r²SCAN+rVV10 with spin–orbit coupling": -0.26}, "below_the_conduction_band_eV": {"HSE06": 1.97, "screened hybrid": 2.4, "r²SCAN+rVV10": 1.75, "rev-vdW-DF2": 1.61, "r²SCAN+rVV10 with spin–orbit coupling": 1.75}, "notes_on_the_results": {"caution": ["In HSE06 the perfect sheet's own level for trapped holes is deeper than this one or within 0.2 eV of it, so in this step the defect holds them little better, if at all."]}}, {"transition": "(+1/0)", "caution": "Some of these results are doubtful; see the notes after them.", "from_the_vacuum_eV": {"HSE06": -6.15, "screened hybrid": -6.26, "r²SCAN+rVV10": -6.22, "rev-vdW-DF2": -6.14, "r²SCAN+rVV10 with spin–orbit coupling": -6.23}, "above_the_valence_band_eV": {"HSE06": 0.96, "screened hybrid": 1.25, "r²SCAN+rVV10": 0.58, "rev-vdW-DF2": 0.46, "r²SCAN+rVV10 with spin–orbit coupling": 0.53}, "below_the_conduction_band_eV": {"HSE06": 1.09, "screened hybrid": 1.61, "r²SCAN+rVV10": 0.96, "rev-vdW-DF2": 0.68, "r²SCAN+rVV10 with spin–orbit coupling": 0.96}, "notes_on_the_results": {"caution": ["At the charge 0, r²SCAN+rVV10 has another shape or spin than HSE06, and rev-vdW-DF2 starts from that."]}}, {"transition": "(0/-1)", "from_the_vacuum_eV": {"HSE06": -5.99, "screened hybrid": -5.99, "r²SCAN+rVV10": -6.21, "rev-vdW-DF2": -6.22, "r²SCAN+rVV10 with spin–orbit coupling": -6.21}, "above_the_valence_band_eV": {"HSE06": 1.12, "screened hybrid": 1.52, "r²SCAN+rVV10": 0.59, "rev-vdW-DF2": 0.37, "r²SCAN+rVV10 with spin–orbit coupling": 0.55}, "below_the_conduction_band_eV": {"HSE06": 0.93, "screened hybrid": 1.34, "r²SCAN+rVV10": 0.95, "rev-vdW-DF2": 0.77, "r²SCAN+rVV10 with spin–orbit coupling": 0.95}, "notes_on_the_results": {"caution": ["At the charge 0, r²SCAN+rVV10 has another shape or spin than HSE06, and rev-vdW-DF2 starts from that. At the charge -1, r²SCAN+rVV10 has another shape or spin than HSE06, and rev-vdW-DF2 starts from that."]}}, {"transition": "(-1/-2)", "caution": "Some of these results are doubtful; see the notes after them.", "from_the_vacuum_eV": {"HSE06": -5.69, "screened hybrid": -5.84, "r²SCAN+rVV10": -5.53, "rev-vdW-DF2": -5.46, "r²SCAN+rVV10 with spin–orbit coupling": -5.53}, "above_the_valence_band_eV": {"HSE06": 1.42, "screened hybrid": 1.67, "r²SCAN+rVV10": 1.27, "rev-vdW-DF2": 1.13, "r²SCAN+rVV10 with spin–orbit coupling": 1.23}, "below_the_conduction_band_eV": {"HSE06": 0.63, "screened hybrid": 1.19, "r²SCAN+rVV10": 0.27, "rev-vdW-DF2": 0.0, "r²SCAN+rVV10 with spin–orbit coupling": 0.27}, "notes_on_the_results": {"caution": ["At the charge -1, r²SCAN+rVV10 has another shape or spin than HSE06, and rev-vdW-DF2 starts from that."]}}], "agreement_of_the_methods": "HSE06, r²SCAN+rVV10 and rev-vdW-DF2 agree on the sign of the formation energy from the elements, and span 0.53 eV, or 8% of the largest. HSE06, screened hybrid, r²SCAN+rVV10 and rev-vdW-DF2 agree on its charge at mid-gap, though a level lies close to there. From the vacuum, the 4 functionals' (+2/+1) levels span 0.04 eV, or 2% of HSE06's gap. From the vacuum, the 4 functionals' (+1/0) levels span 0.12 eV, or 6% of HSE06's gap. From the vacuum, the 4 functionals' (0/-1) levels span 0.23 eV, or 11% of HSE06's gap. From the vacuum, the 4 functionals' (-1/-2) levels span 0.38 eV, or 19% of HSE06's gap.", "states": [{"charge": 2, "method": "HSE06", "net_spin_μB": 1, "structure": "One S lies 0.18 Å along the normal and 1.16 Å sideways from a site of Zr, with 2 S at 2.07 Å, 1 Cu at 2.42 Å and 2 Zr at 3.03 Å. From it, that site's other neighbours are 3 S at 3.38 and 3.65 (×2) Å. One Cu lies 0.89 Å along the normal and 0.93 Å sideways from a site of Zr, with 4 S at 2.20 (×2), 2.33 and 2.42 Å and 2 Zr at 3.03 Å. A site of S is empty, and around it Zr–Zr is 4.04 Å, against 3.68 Å in the perfect sheet. Those two sites are 2.56 Å apart. The sheet bends by 0.4 Å across the cell.", "largest_moments_μB": ["Cu 0.42", "S 0.23", "S 0.13", "S 0.13"], "Bader_charges_e": ["S -0.22", "Cu +0.63"], "one_electron_levels_in_the_gap_eV": {"HSE06": ["1.18: down, empty, 52% on S, 38% on Cu, 10% on Zr"], "r²SCAN+rVV10 with spin–orbit coupling": ["0.36: empty"]}, "charge_correction_eV": 1.8, "nearest_atoms": ["S 0.49 0.28 0.15", "Cu -1.31 -0.76 -1.08", "S -0.45 1.63 1.42", "S 1.18 -1.20 1.42", "S -0.45 -2.65 -1.82", "S -2.52 0.94 -1.82", "S -2.36 -1.36 0.91", "Zr 1.43 3.15 0.42", "Zr 3.44 -0.34 0.42", "Zr -2.38 -3.51 -0.41", "Zr -4.23 -0.30 -0.40", "S -4.26 -2.46 -1.80", "S -0.30 3.86 -1.29", "S 3.19 -2.19 -1.29", "S 3.20 1.85 1.70", "S 3.16 3.88 -1.19", "S 4.94 0.79 -1.19", "Zr -2.45 2.92 -0.23", "Zr 1.30 -3.58 -0.23"], "next_states_found": [{"higher_by_eV": {"HSE06": 1.0}, "net_spin_μB": 1, "structure": "One Cu lies 0.06 Å along the normal and 0.08 Å sideways from a site of Zr, with 5 S at 2.26 (×4) and 2.66 Å and 3 Zr at 3.66 Å. From it, that site's other neighbours are 1 S at 3.56 Å. Around a taken site of Zr, S–S has closed from 3.68 to 3.20 Å (×2). Of the host's atoms, these have drawn together: S–S from 3.68 to 2.08 Å. Of the host's atoms, these have drawn apart: S–Zr from 2.56 to 3.61 Å. The sheet bends by 0.2 Å across the cell."}]}, {"charge": 1, "method": "HSE06", "net_spin_μB": 0, "structure": "One S lies 0.29 Å along the normal and 1.10 Å sideways from a site of Zr, with 2 S at 2.08 Å, 1 Cu at 2.28 Å and 2 Zr at 3.05 Å. From it, that site's other neighbours are 3 S at 3.54 and 3.63 (×2) Å. One Cu lies 0.54 Å along the normal and 0.97 Å sideways from a site of Zr, with 4 S at 2.28 (×3) and 2.32 Å and 2 Zr at 2.87 Å. A site of S is empty, and around it Zr–Zr is 4.03 Å, against 3.68 Å in the perfect sheet. Those two sites are 2.56 Å apart. The sheet bends by 0.3 Å across the cell.", "Bader_charges_e": ["S -0.20", "Cu +0.42"], "one_electron_levels_in_the_gap_eV": {"HSE06": ["0.08: filled, 69% on S, 25% on Cu, 7% on Zr"], "r²SCAN+rVV10 with spin–orbit coupling": ["0.20 (×2): filled"]}, "charge_correction_eV": 0.45, "nearest_atoms": ["S 0.30 0.18 0.34", "Cu -1.49 -0.86 -0.61", "S -0.56 1.61 1.57", "S 1.12 -1.29 1.57", "S -0.64 -2.68 -1.69", "S -2.64 0.78 -1.69", "S -2.65 -1.53 1.28", "Zr -2.49 -3.52 -0.19", "Zr -4.29 -0.40 -0.19", "Zr 3.30 -0.42 0.44", "Zr 1.28 3.06 0.44", "S -0.44 3.76 -1.27", "S 3.04 -2.26 -1.27", "S -4.39 -2.53 -1.62", "S 3.09 1.78 1.70", "S 4.79 0.71 -1.20", "S 3.01 3.79 -1.20", "Zr -2.58 2.76 -0.21", "Zr 1.10 -3.61 -0.21"], "next_states_found": [{"higher_by_eV": {"HSE06": 0.63}, "net_spin_μB": 0, "structure": "One Cu lies 0.16 Å sideways from a site of Zr, with 5 S at 2.27 (×3), 2.29 and 2.79 Å and 4 Zr at 3.50 (×2) and 3.62 (×2) Å. From it, that site's other neighbours are 1 S at 3.66 Å. Around a taken site of Zr, S–S has closed from 3.68 to 3.17 Å. Of the host's atoms, these have drawn together: S–S from 3.68 to 2.08 Å. Of the host's atoms, these have drawn apart: S–Zr from 2.56 to 3.62 Å. The sheet bends by 0.2 Å across the cell."}, {"higher_by_eV": {"HSE06": 0.82}, "net_spin_μB": 0, "structure": "One Cu lies 0.30 Å along the normal and 0.52 Å sideways from a site of Zr, with 5 S at 2.21 (×2), 2.24, 2.32 and 2.53 Å and 3 Zr at 3.21, 3.35 and 3.68 Å. From it, that site's other neighbours are 1 S at 3.59 Å. Of the host's atoms, these have drawn together: S–S from 3.57 to 2.10 Å. Of the host's atoms, these have drawn apart: S–Zr from 2.56 to 3.02 Å. The sheet bends by 0.5 Å across the cell."}]}, {"charge": 0, "method": "HSE06", "net_spin_μB": 1, "structure": "One Cu lies 0.84 Å along the normal and 0.77 Å sideways from a site of Zr, with 4 S at 2.22, 2.27, 2.34 and 2.39 Å and 2 Zr at 3.06 and 3.12 Å. From it, that site's other neighbours are 2 S at 3.03 and 3.96 Å. Of the host's atoms, these have drawn together: S–S from 3.57 to 2.11 Å. The sheet bends by 0.4 Å across the cell.", "largest_moments_μB": ["Cu 0.43", "S 0.20", "S 0.17", "S 0.09"], "Bader_charges_e": ["Cu +0.68"], "one_electron_levels_in_the_gap_eV": {"HSE06": ["1.48: down, empty, 52% on S, 39% on Cu, 8% on Zr"], "r²SCAN+rVV10 with spin–orbit coupling": ["0.07: filled", "0.73: empty"]}, "nearest_atoms": ["Cu 0.00 0.00 0.86", "S -0.22 2.36 0.59", "S -1.49 1.85 -1.02", "S 2.13 -0.27 1.43", "S -2.01 -0.41 1.84", "S -0.05 -1.31 -1.08", "S 2.09 1.86 -1.94", "Zr -1.82 -2.41 0.33", "Zr 1.86 -2.40 0.12", "S 0.08 -3.53 1.63", "Zr 3.63 0.79 -0.41", "Zr 1.90 3.87 -0.62", "Zr -3.70 0.74 0.35", "Zr -2.00 4.15 -0.01"], "next_states_found": [{"higher_by_eV": {"HSE06": 0.18}, "net_spin_μB": 1, "structure": "One Cu lies 0.08 Å along the normal and 0.30 Å sideways from a site of Zr, with 5 S at 2.39, 2.42 (×3) and 2.55 Å and 4 Zr at 3.34 (×2) and 3.56 (×2) Å. From it, that site's other neighbours are 1 S at 3.74 Å. Of the host's atoms, these have drawn together: S–S from 3.68 to 2.08 Å. Of the host's atoms, these have drawn apart: S–Zr from 2.56 to 3.61 Å. The sheet bends by 0.2 Å across the cell."}, {"higher_by_eV": {"HSE06": 0.86}, "net_spin_μB": 1, "structure": "One S lies 0.28 Å along the normal and 1.11 Å sideways from a site of Zr, with 2 S at 2.08 Å, 1 Cu at 2.28 Å and 2 Zr at 3.05 Å. From it, that site's other neighbours are 3 S at 3.54 and 3.63 (×2) Å. One Cu lies 0.55 Å along the normal and 0.97 Å sideways from a site of Zr, with 4 S at 2.28 (×3) and 2.32 Å and 2 Zr at 2.86 Å. A site of S is empty, and around it Zr–Zr is 4.03 Å, against 3.68 Å in the perfect sheet. Those two sites are 2.56 Å apart. The sheet bends by 0.3 Å across the cell."}]}, {"charge": -1, "method": "HSE06", "net_spin_μB": 0, "structure": "One S lies 0.89 Å inwards and 0.61 Å sideways from a site of S, with 1 S at 2.11 Å, 1 Cu at 2.46 Å and 2 Zr at 2.55 and 2.84 Å. One Cu lies 0.55 Å along the normal and 0.88 Å sideways from a site of Zr, with 4 S at 2.28, 2.34 (×2) and 2.46 Å and 2 Zr at 2.90 Å. From it, that site's other neighbours are 2 S at 3.04 and 3.80 Å. Those two sites are 2.56 Å apart. The sheet bends by 0.3 Å across the cell.", "Bader_charges_e": ["S -0.61", "Cu +0.46"], "one_electron_levels_in_the_gap_eV": {"HSE06": ["0.42: filled, 64% on S, 29% on Cu, 7% on Zr"], "r²SCAN+rVV10 with spin–orbit coupling": ["0.90 (×2): empty"]}, "charge_correction_eV": 0.44, "nearest_atoms": ["S -0.14 1.22 0.51", "Cu 0.14 -1.22 0.60", "S -1.44 0.75 -1.09", "S 2.23 -1.44 1.50", "S -1.84 -1.54 1.79", "S 0.06 -2.57 -1.32", "Zr -1.86 3.03 -0.03", "Zr 1.98 2.74 -0.61", "Zr 1.92 -3.44 0.08", "Zr -1.66 -3.46 0.19", "S 2.23 0.73 -1.90", "S -0.04 3.98 -1.62", "S 3.60 1.82 1.13", "S 1.92 4.79 1.17", "S 0.16 -4.64 1.56", "Zr 3.70 -0.35 -0.25", "S -3.54 1.92 1.56", "Zr -3.52 -0.39 0.40", "S -1.69 5.03 1.41"], "next_states_found": [{"higher_by_eV": {"HSE06": 0.06}, "net_spin_μB": 0, "structure": "One Cu lies on a site of Zr, with 4 S at 2.29 Å and 6 Zr at 3.55 (×2), 3.66 (×3) and 3.67 Å. From it, that site's other neighbours are 2 S at 3.02 Å. Around a taken site of Zr, S–S has closed from 3.68 to 3.23 Å (×2). The sheet bends by 0.4 Å across the cell."}, {"higher_by_eV": {"HSE06": 0.27}, "net_spin_μB": 2, "structure": "One Cu lies on a site of Zr, with 6 S at 2.48 Å and 6 Zr at 3.60 Å."}]}, {"charge": -2, "method": "HSE06", "net_spin_μB": 1, "structure": "One Cu lies on a site of Zr, with 4 S at 2.43 Å and 6 Zr at 3.51 (×2), 3.59 (×2) and 3.61 (×2) Å. From it, that site's other neighbours are 2 S at 2.89 and 2.91 Å. The sheet bends by 0.2 Å across the cell.", "largest_moments_μB": ["Cu 0.49", "S 0.10", "S 0.10", "S 0.10", "S 0.10"], "Bader_charges_e": ["Cu +0.81"], "one_electron_levels_in_the_gap_eV": {"HSE06": ["0.24: up, filled, 77% on S, 13% on Cu, 9% on Zr"], "r²SCAN+rVV10 with spin–orbit coupling": ["0.12: filled", "0.32: filled", "0.46: filled", "1.29: empty"]}, "charge_correction_eV": 1.8, "nearest_atoms": ["Cu 0.00 0.00 0.00", "S 0.11 2.04 1.30", "S 1.83 -0.92 1.31", "S -0.10 -2.04 -1.31", "S -1.82 0.93 -1.32", "S -2.01 -1.16 1.71", "S 2.03 1.17 -1.72", "Zr 1.76 -3.04 0.00", "Zr -1.75 3.04 -0.01", "Zr -1.83 -3.08 0.21", "Zr -3.59 -0.04 0.21", "Zr 1.84 3.09 -0.22", "Zr 3.60 0.05 -0.22"]}], "lowest_neutral_shapes_of_the_search": [{"method": "r²SCAN+rVV10, roughly, in the small cell", "above_the_lowest_eV": 0.0, "net_spin_μB": 1, "structure": "One Cu lies 0.43 Å along the normal and 0.67 Å sideways from a site of Zr, with 5 S at 2.27, 2.29, 2.34, 2.37 and 2.52 Å and 3 Zr at 3.05, 3.15 and 3.65 Å. From it, that site's other neighbours are 1 S at 3.64 Å. Of the host's atoms, these have drawn together: S–S from 3.58 to 2.14 Å. The sheet bends by 0.2 Å across the cell."}, {"method": "r²SCAN+rVV10, roughly, in the small cell", "above_the_lowest_eV": 0.12, "net_spin_μB": 1, "structure": "One Cu lies 0.66 Å along the normal and 0.79 Å sideways from a site of Zr, with 4 S at 2.23, 2.26, 2.32 and 2.35 Å and 2 Zr at 3.01 and 3.09 Å. From it, that site's other neighbours are 2 S at 2.93 and 3.86 Å. Of the host's atoms, these have drawn together: S–S from 3.58 to 2.12 Å. The sheet bends by 0.2 Å across the cell."}, {"method": "r²SCAN+rVV10, roughly, in the small cell", "above_the_lowest_eV": 0.2, "net_spin_μB": 1, "structure": "One Cu lies 0.08 Å along the normal and 0.36 Å sideways from a site of Zr, with 5 S at 2.39 (×2), 2.42, 2.44 and 2.48 Å and 4 Zr at 3.30 (×2), 3.50 and 3.57 Å. From it, that site's other neighbours are 1 S at 3.81 Å. Of the host's atoms, these have drawn together: S–S from 3.68 to 2.10 Å. Of the host's atoms, these have drawn apart: S–Zr from 2.57 to 3.60 Å."}, {"method": "r²SCAN+rVV10, roughly, in the small cell", "above_the_lowest_eV": 0.26, "net_spin_μB": 1, "structure": "One Cu lies on a site of Zr, with 6 S at 2.35 (×4) and 2.56 (×2) Å and 6 Zr at 3.63 (×2), 3.66 (×3) and 3.67 Å."}], "run_times": ["r²SCAN+rVV10 single point in our DFT code (36 atoms): 11 s on 4 vCPUs (AMD EPYC).", "r²SCAN+rVV10 rough relaxations of the search, up to eight in turn, in our DFT code, 20 runs (36 atoms): 31 to 1,697 s each on 4 vCPUs (AMD EPYC, Intel Xeon).", "relaxations with a learned potential, and not DFT (36 atoms): 9 s on one shared H100.", "relaxations with the learned potential PET-MAD, and not DFT (36 atoms): 94 s on 16 vCPUs (AMD EPYC).", "r²SCAN+rVV10 single point in our DFT code, 7 runs (108 atoms): 29 to 74 s each on 16 vCPUs (AMD EPYC).", "r²SCAN+rVV10 relaxation in our DFT code, 16 runs (108 atoms): 52 to 262 s each on 16 vCPUs (AMD EPYC, Intel Xeon).", "HSE06 single point in our DFT code (108 atoms): 15 s on one H200.", "HSE06 relaxation in our DFT code, 6 runs (108 atoms): 168 to 1,713 s each on 16 vCPUs (AMD EPYC, Intel Xeon).", "HSE06 relaxation in our DFT code, 13 runs (108 atoms): 11 to 32 s each on one H200.", "HSE06 relaxation in our DFT code, 6 runs (108 atoms): 14 to 33 s each on one H100.", "HSE06 search for a lower electronic state in our DFT code, 3 runs (108 atoms): 29 to 32 s each on one H100.", "r²SCAN+rVV10 search for a lower electronic state in our DFT code, 6 runs (108 atoms): 131 to 361 s each on 16 vCPUs (AMD EPYC, Intel Xeon).", "screened hybrid single point in our DFT code (108 atoms): 24 s on one H100.", "screened hybrid single point with a search for a lower electronic state in our DFT code, 2 runs (108 atoms): 43 to 86 s each on one H100.", "rev-vdW-DF2 single point in our DFT code (108 atoms): 21 s on 16 vCPUs (AMD EPYC).", "rev-vdW-DF2 relaxation with a search for a lower electronic state in our DFT code, 5 runs (108 atoms): 48 to 254 s each on 16 vCPUs (AMD EPYC, Intel Xeon).", "r²SCAN+rVV10 spin–orbit single point in our DFT code (108 atoms): 16 s on one H200.", "r²SCAN+rVV10 spin–orbit single point with a search for a lower electronic state in our DFT code, 2 runs (108 atoms): 23 to 26 s each on one H100.", "HSE06 search for a lower electronic state in our DFT code (108 atoms): 1,216 s on 32 vCPUs (Intel Xeon).", "screened hybrid single point with a search for a lower electronic state in our DFT code, 3 runs (108 atoms): 38 to 90 s each on one H200.", "r²SCAN+rVV10 spin–orbit single point with a search for a lower electronic state in our DFT code, 3 runs (108 atoms): 23 to 27 s each on one H200.", "HSE06 search for a lower electronic state in our DFT code (108 atoms): 36 s on one H200.", "HSE06 search for a lower electronic state in our DFT code (108 atoms): 1,050 s on 16 vCPUs (AMD EPYC)."]}